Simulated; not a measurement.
{"formula": "HfZr2As2", "space_group": "P4/mbm", "property": "relaxed structure and formation energy", "method": {"name": "r²SCAN", "program": "dft", "known_error": "On compounds other than oxides and halides in our tests, it missed measured formation enthalpies by 0.06 eV per atom and volumes by 1.6% on average. Its competing phases and elements may have used any of our builds. Put on one zero, their energies agreed within 0.13 meV per atom in nine of ten, but about one magnetic run in fifty ended in another state."}, "notes": ["A learned potential took the relaxation's first steps, and DFT finished it. No distortion of lower symmetry was looked for, except any that an order of spins or orbitals brings, so the crystal may be unstable against one.", "The values with spin–orbit coupling rest on a further run, with no atom moved. All the others leave it out.", "The hull is built from a list of measured and predicted phases of these elements, in the same method. Most of those were relaxed by a learned potential and then loosely by DFT, which in a few left the potential's cell as it was.", "In our tests the cohesive energies of 22 transition metals missed by 0.4 eV per atom on average, and a compound carries its elements' errors in proportion.", "The states at the Fermi level are averaged over about 0.1 eV.", "The formation energy is relative to hcp Hf, ω-Zr (lower in r²SCAN than its usual form) and black As (not its usual form).", "Our list of phases has no other structure of this formula, so none was compared."], "structure": {"cell": {"a": 7.222, "c": 3.673}, "sites": [["Hf", "2a", 0, 0, 0], ["Zr", "4h", 0.1567, 0.6567, 0.5], ["As", "4g", 0.355, 0.855, 0]], "relaxed_in": "r²SCAN", "before_relaxation": {"source": "a calculated one from the Alexandria database", "space_group": "P4/mbm", "cell": {"a": 7.243, "c": 3.687}, "sites": [["Hf", "2a", 0, 0, 0], ["Zr", "4h", 0.1579, 0.6579, 0.5], ["As", "4g", 0.3563, 0.8563, 0]]}}, "values": {"formation_energy_eV_per_atom": -1.099, "energy_above_hull_meV_per_atom": 42, "cohesive_energy_eV_per_atom": 5.8, "band_gap_eV": 0.0, "states_at_fermi_level_per_eV_per_atom": 0.37, "unenhanced_sommerfeld_coefficient_mJ_per_K2_per_mol_of_atoms": 0.87, "density_g_per_cm3": 8.85, "volume_Å3_per_atom": 19.16, "magnetic_order": "none", "formation_energy_with_spin_orbit_eV_per_atom": -1.101, "band_gap_with_spin_orbit_eV": 0.0, "states_at_fermi_level_with_spin_orbit_per_eV_per_atom": 0.37, "dimensions_of_bonding": 3, "is_polar": false, "nearest_neighbours_Å": {"Zr–As": 2.73, "Hf–As": 2.77}, "neighbours": {"Hf": "4 As at 2.77 Å, 8 Zr at 3.29 Å and 2 Hf at 3.67 Å", "Zr": "6 As (2 at 2.73 and 4 at 2.85 Å), 3 Zr (1 at 3.20 and 2 at 3.67 Å) and 4 Hf at 3.29 Å [distorted ZrAs₆ trigonal prism]", "As": "6 Zr (2 at 2.73 and 4 at 2.85 Å), 2 Hf at 2.77 Å and 1 As at 2.96 Å"}, "lowest_mixture_of_other_formulas": [{"formula": "Zr3As2", "space_group": "Pnma", "share_of_atoms": 0.667, "formation_energy_eV_per_atom": -1.201, "structure_is_from": "the Materials Project"}, {"formula": "Hf3As2", "space_group": "Pnma", "share_of_atoms": 0.333, "formation_energy_eV_per_atom": -1.02, "structure_is_from": "the Materials Project"}], "energy_above_that_mixture_meV_per_atom": 42}, "notes_on_the_results": {"notes": ["Through its 4 As, Hf shares edges with 8 Zr, and corners with 4 Hf (Hf–As–Hf 134°) and 8 Zr. Through its 6 As, Zr shares faces with 3 Zr, edges with 4 Hf and 6 Zr, and corners with 4 Hf and 8 Zr (Zr–As–Zr 145°).", "No lower state came from starting with parallel or opposed spins."]}, "run_times": {"relaxation_and_ground_state": ["The learned potential PET-MAD, first guess at the structure, which DFT may not use (10 atoms): 16 s on 4 vCPUs (AMD EPYC).", "r²SCAN single point, 8 runs (10 atoms): from 9 s (160 k-points, light settings) to 17 s (448 k-points) on 4 vCPUs (AMD EPYC), summing to 1.7 min.", "r²SCAN single point, 4 runs (20 atoms, spin-polarised, light settings): from 8 s to 31 s (both of those: 96 k-points) on 16 vCPUs (AMD EPYC), summing to 72 s.", "r²SCAN relaxation (10 atoms, 192 k-points, 6 steps): 24 s on 4 vCPUs (AMD EPYC).", "r²SCAN single point with band energies (10 atoms, 224 k-points, bands at 138 k-points): 10 s on 16 vCPUs (AMD EPYC).", "r²SCAN single point with density of states (10 atoms, 108 k-points, 864-point k-mesh for the density of states): 19 s on 4 vCPUs (AMD EPYC).", "r²SCAN+SOC single point with density of states (10 atoms, 108 k-points, 864-point k-mesh for the density of states): 27 s on 16 vCPUs (AMD EPYC).", "Together these used 40 vCPU-minutes."]}}